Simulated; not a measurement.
{"title": "The residual resistivity of Al (fcc) with Pd on sites of Al, 2.9 for each 100 of all its sites", "composition, at.%": {"Al": 97.1, "Pd": 2.9}, "the perfect crystal": "Al (fcc), Fm-3m (225)", "series": ["The residual resistivity of Al (fcc) with Pd on sites of Al", "The residual resistivity of Al (fcc) with defects, about 3 for each 100 of all the crystal's sites", "The residual resistivity of metals with Pd on sites of the host, about 3 for each 100 of all the crystal's sites"], "method": "The Kubo–Greenwood formula, summed by our own script on the levels and velocities of plane-wave PAW DFT in VASP 6.6.1, in r²SCAN, PBEsol and LDA, all on structures that PBEsol relaxed at 400 eV on 2×2×2 k-points. Each method has one self-consistent run on each cell, on 8 other inequivalent k-points, at 400 eV, with a Gaussian smearing of 0.1 eV and the PBE PAW datasets Al and Pd. These cells have no spin, since PBEsol, begun with parallel moments, had kept none over 0.15 μB by the end of its relaxation, though its iterations can lose weak ones. A periodic cell conducts perfectly by itself, so each one's conductivity, as a mean over directions, was summed with an added scattering rate η of 0.1 to 0.5 eV (a Lorentzian's half width), and fitted to 1/(ρ + aη) + cη. The result is the cells' mean ρ, and the extrapolation is our own. The atoms are at rest, so it leaves out phonons, as well as grain boundaries, surfaces, spin–orbit coupling and localisation beyond the cell.", "structures found by": "Three supercells of different shapes each had 208 Al sites. In each, 6 random Al atoms were replaced by Pd. Each cell was shaken and relaxed on the learned potential PET-MAD, and PBEsol then relaxed its atoms and its cell. The disorder is frozen in, and wasn't annealed. We didn't calculate whether the crystal would hold so much, or would hold it in this form, so a real film may instead have other defects, clusters or a second phase.", "our tests": "We compared about 680 of our results with about 3 defects for each 100 sites, in PBEsol, with the dilute limit by another method and program, which they needn't match exactly. In hosts with ample carriers, about 530 defects with no spin gave a median of 0.99 times that limit, with four fifths between 0.78 and 1.22 times, and all between 0.3 and 2.5. Another 70 weak scatterers, whose limit is under 5 µΩ·cm, gave 0.8 to 2.3 times, and 34 that were run with spin 0.2 to 1.9. In semimetals and other hosts with few carriers, 46 gave 0.1 to 3.3 times. That leaves out the cases that we call unresolved and ten whose guests lay in another place, and no larger amount was compared. The functionals share these errors, so their spread is no bound on them.", "lab check": "This method narrowly passed its lab check on crystals. r²SCAN (or PBEsol, for three with moments) was off by a factor of 1.32 on average, where our limit for passing is 1.35, against the measured residual resistivities of 21 crystals with 2 to 26% of vacancies or solutes. It gave 0.6 to 1.3 times the measured value, but 3.5 times for one nitride whose perfect crystal is unstable. It put in the right order all ten pairs that differ only in amount, and whose measured values differ by over 20%. None had interstitials or exchanged atoms, and none was of NiAl, TiN, Ru, Mo, Rh or Ir.", "results": {"r²SCAN": {"the residual resistivity, in µΩ·cm": 5.5, "the same from each cell alone, µΩ·cm": [5.8, 5.7, 5.0], "the same from η of 0.2 to 0.6 eV, µΩ·cm": 6.2, "the same for the perfect crystal, which should give zero, µΩ·cm": 0.0, "states at the Fermi level, per eV and atom": 0.36, "the perfect crystal's states there": 0.41}, "PBEsol": {"the residual resistivity, in µΩ·cm": 5.3, "the same from each cell alone, µΩ·cm": [5.7, 5.4, 4.8], "the same from η of 0.2 to 0.6 eV, µΩ·cm": 5.9, "the same for the perfect crystal, which should give zero, µΩ·cm": 0.1, "states at the Fermi level, per eV and atom": 0.4, "the perfect crystal's states there": 0.43}, "LDA": {"the residual resistivity, in µΩ·cm": 5.2, "the same from each cell alone, µΩ·cm": [5.7, 5.3, 4.6], "the same from η of 0.2 to 0.6 eV, µΩ·cm": 5.8, "the same for the perfect crystal, which should give zero, µΩ·cm": 0.1, "states at the Fermi level, per eV and atom": 0.4, "the perfect crystal's states there": 0.42}}, "the methods' range, as % of their mean": 6, "the resistivity over the number of defects for each 100 of all the sites, µΩ·cm": {"r²SCAN": 1.9, "PBEsol": 1.8, "LDA": 1.8}, "each element's rough share of the states at the Fermi level within the atoms' spheres, in r²SCAN, %": {"Al": 88, "Pd": 12}, "the relaxed cells, in PBEsol": {"density, g/cm³": 3.03, "the perfect crystal's density, g/cm³": 2.76, "swelling over the perfect crystal with as many sites, % by volume (unsure by 0.5 points or more)": -1.0, "the largest principal strain of any cell against the perfect crystal, at equal volumes, % (unsure by up to 2 points)": 0.5, "rms move of the atoms from their sites, Å": 0.04, "shortest and typical distance from an atom of the first element to the nearest of the second, Å": {"Pd–Pd": [3.0, 4.39], "Pd–Al": [2.69, 2.75], "Al–Al": [2.71, 2.81]}}, "the first cell": {"vectors, Å": [[4.007, -10.022, 10.059], [3.979, -7.983, -12.025], [13.982, 6.003, 0.007]], "atoms, Å": [["Al", 17.96, -4.0, -10.03], ["Al", 17.97, -5.97, -8.05], ["Al", 17.97, -7.99, -6.01], ["Al", 15.98, -11.99, -3.98], ["Al", 17.97, -10.01, -3.98], ["Al", 19.97, -8.01, -3.99], ["Al", 15.99, -14.04, -1.99], ["Al", 17.98, -12.04, -1.96], ["Al", 19.99, -10.02, -1.96], ["Al", 11.93, -6.01, -10.02], ["Al", 13.99, -4.03, -10.03], ["Al", 15.98, -1.98, -10.02], ["Al", 9.96, -9.98, -8.03], ["Al", 11.96, -7.99, -8.03], ["Al", 14.0, -5.99, -8.03], ["Al", 15.98, -4.02, -8.04], ["Al", 9.97, -11.99, -6.0], ["Al", 11.98, -9.99, -6.0], ["Al", 13.98, -7.98, -6.02], ["Al", 15.97, -5.99, -5.99], ["Al", 17.95, -3.99, -6.01], ["Al", 9.99, -14.01, -3.97], ["Al", 11.98, -12.0, -3.99], ["Al", 13.98, -10.0, -3.99], ["Al", 15.98, -8.0, -3.99], ["Al", 17.98, -6.0, -3.99], ["Al", 10.01, -16.03, -1.97], ["Al", 12.0, -13.98, -1.98], ["Al", 14.0, -12.01, -1.98], ["Al", 15.98, -10.01, -1.97], ["Al", 17.98, -8.01, -1.97], ["Al", 15.99, -12.02, 0.04], ["Al", 17.98, -10.02, 0.04], ["Al", 19.98, -8.01, 0.05], ["Al", 6.09, -8.04, -10.06], ["Al", 7.98, -5.98, -10.05], ["Al", 9.97, -4.0, -10.04], ["Al", 5.99, -9.99, -8.03], ["Al", 7.98, -8.02, -8.01], ["Al", 9.95, -6.01, -8.04], ["Al", 11.99, -4.0, -8.02], ["Al", 13.99, -2.0, -8.01], ["Al", 15.97, 0.01, -8.02], ["Al", 5.99, -11.99, -6.02], ["Al", 7.98, -9.99, -5.97], ["Al", 9.97, -8.0, -6.01], ["Al", 11.97, -5.99, -6.01], ["Al", 13.99, -3.98, -6.01], ["Al", 15.98, -1.96, -5.98], ["Al", 7.98, -12.0, -3.99], ["Al", 9.98, -10.0, -3.98], ["Al", 11.98, -7.99, -3.99], ["Al", 13.97, -5.98, -3.99], ["Al", 15.98, -4.0, -3.99], ["Al", 7.99, -14.01, -1.97], ["Al", 9.98, -12.0, -1.97], ["Al", 11.99, -10.0, -1.97], ["Al", 13.98, -8.0, -1.98], ["Al", 15.98, -6.0, -1.98], ["Al", 17.96, -3.99, -1.99], ["Al", 8.03, -16.04, 0.02], ["Al", 10.0, -14.02, 0.03], ["Al", 11.99, -12.0, 0.04], ["Al", 13.99, -10.01, 0.04], ["Al", 15.98, -8.0, 0.04], ["Al", 17.97, -6.01, 0.04], ["Al", 13.99, -12.01, 2.06], ["Al", 15.98, -10.02, 2.06], ["Al", 17.98, -8.03, 2.06], ["Al", 4.0, -8.01, -8.03], ["Al", 6.01, -6.02, -8.04], ["Al", 7.98, -3.98, -8.0], ["Al", 5.98, -7.99, -6.01], ["Al", 7.98, -5.98, -6.0], ["Al", 9.98, -3.98, -6.0], ["Al", 11.99, -1.98, -5.99], ["Al", 14.0, 0.01, -5.97], ["Al", 5.98, -9.99, -3.99], ["Al", 7.98, -7.98, -3.99], ["Al", 9.99, -5.98, -4.0], ["Al", 11.98, -3.97, -3.99], ["Al", 14.0, -1.96, -3.99], ["Al", 5.99, -12.0, -1.98], ["Al", 7.98, -10.0, -1.98], ["Al", 9.99, -7.99, -1.98], ["Al", 11.98, -5.98, -1.97], ["Al", 13.98, -3.97, -1.99], ["Al", 15.97, -1.97, -2.01], ["Al", 7.99, -12.01, 0.04], ["Al", 9.99, -10.0, 0.04], ["Al", 11.98, -7.99, 0.03], ["Al", 13.98, -5.99, 0.03], ["Al", 15.97, -3.99, 0.03], ["Al", 7.99, -14.04, 2.04], ["Al", 9.98, -12.02, 2.04], ["Al", 11.99, -10.0, 2.05], ["Al", 13.99, -8.0, 2.05], ["Al", 15.98, -6.0, 2.05], ["Al", 17.98, -4.0, 2.04], ["Al", 13.97, -10.0, 4.08], ["Al", 16.0, -8.02, 4.07], ["Al", 17.99, -6.03, 4.06], ["Al", 3.97, -6.0, -5.99], ["Al", 5.96, -4.0, -5.99], ["Al", 7.98, -1.99, -6.0], ["Al", 3.96, -7.97, -4.0], ["Al", 5.99, -5.98, -3.98], ["Al", 7.96, -3.98, -3.98], ["Al", 9.96, -1.97, -3.97], ["Al", 11.95, 0.01, -3.98], ["Al", 14.03, 1.99, -3.98], ["Al", 5.98, -7.99, -1.99], ["Al", 7.98, -5.98, -1.98], ["Al", 9.97, -3.98, -1.98], ["Al", 11.99, -1.97, -1.99], ["Al", 14.01, 0.02, -2.0], ["Al", 5.99, -10.0, 0.03], ["Al", 7.98, -8.0, 0.02], ["Al", 9.98, -5.99, 0.03], ["Al", 11.98, -3.98, 0.02], ["Al", 13.98, -1.97, 0.02], ["Al", 15.98, 0.03, 0.04], ["Al", 5.99, -12.02, 2.04], ["Al", 7.99, -10.01, 2.04], ["Al", 9.98, -7.99, 2.04], ["Al", 11.98, -6.0, 2.04], ["Al", 13.98, -4.0, 2.04], ["Al", 15.98, -2.0, 2.03], ["Al", 7.99, -12.03, 4.03], ["Al", 9.99, -10.01, 4.07], ["Al", 11.98, -8.02, 4.05], ["Al", 13.98, -6.01, 4.06], ["Al", 15.99, -4.01, 4.06], ["Al", 13.96, -8.02, 6.1], ["Al", 15.99, -6.03, 6.08], ["Al", 18.01, -4.03, 6.08], ["Al", 15.98, 1.99, -5.97], ["Al", 3.96, -4.02, -4.0], ["Al", 5.96, -1.99, -3.98], ["Al", 7.95, 0.02, -3.94], ["Al", 3.95, -6.02, -2.03], ["Al", 5.93, -3.97, -1.99], ["Al", 7.96, -1.99, -1.96], ["Al", 9.96, 0.04, -1.97], ["Al", 12.02, 1.99, -2.01], ["Al", 14.0, 3.99, -1.97], ["Al", 3.98, -7.99, 0.0], ["Al", 5.97, -5.98, 0.01], ["Al", 7.93, -3.95, 0.01], ["Al", 9.98, -1.96, 0.01], ["Al", 11.98, 0.06, 0.04], ["Al", 14.02, 2.03, 0.04], ["Al", 6.0, -8.01, 2.03], ["Al", 7.98, -5.99, 2.03], ["Al", 9.97, -4.0, 2.03], ["Al", 11.99, -2.01, 2.02], ["Al", 13.96, 0.04, 2.02], ["Al", 6.0, -10.02, 4.05], ["Al", 8.0, -8.01, 4.04], ["Al", 10.0, -6.01, 4.06], ["Al", 11.99, -4.0, 4.04], ["Al", 13.98, -2.0, 4.03], ["Al", 15.98, 0.02, 4.01], ["Al", 6.02, -12.0, 6.07], ["Al", 8.01, -10.04, 6.05], ["Al", 9.99, -8.04, 6.11], ["Al", 11.98, -6.05, 6.09], ["Al", 13.98, -4.03, 6.06], ["Al", 15.99, -2.01, 6.04], ["Al", 13.98, -6.06, 8.08], ["Al", 16.0, -4.04, 8.07], ["Al", 2.03, -3.99, -2.0], ["Al", 5.9, -0.03, -1.97], ["Al", 3.99, -4.01, -0.01], ["Al", 5.79, -1.94, -0.01], ["Al", 7.97, 0.02, -0.02], ["Al", 9.98, 2.0, 0.01], ["Al", 11.99, 3.94, 0.03], ["Al", 3.99, -6.03, 2.02], ["Al", 5.95, -3.95, 2.0], ["Al", 7.96, -1.97, 1.99], ["Al", 10.0, 0.04, 2.0], ["Al", 4.0, -8.02, 4.05], ["Al", 5.99, -5.99, 4.02], ["Al", 7.98, -3.99, 4.01], ["Al", 9.99, -1.99, 4.01], ["Al", 11.99, 0.02, 3.99], ["Al", 6.03, -8.04, 6.07], ["Al", 8.01, -6.01, 6.04], ["Al", 10.0, -4.02, 6.04], ["Al", 11.99, -2.01, 6.03], ["Al", 6.1, -10.07, 8.1], ["Al", 7.99, -8.02, 8.07], ["Al", 10.02, -6.05, 8.06], ["Al", 2.19, -1.95, 0.01], ["Al", 6.0, 1.98, -0.03], ["Al", 2.06, -3.95, 1.99], ["Al", 5.91, -0.04, 1.95], ["Al", 4.0, -3.99, 4.01], ["Al", 4.01, -6.03, 6.05], ["Al", 4.03, -8.06, 8.07], ["Al", 0.04, -0.06, 0.01], ["Pd", 15.97, 0.02, -3.99], ["Pd", 11.96, -8.04, 8.07], ["Pd", 3.97, -2.09, -2.11], ["Pd", 11.98, 2.0, 2.04], ["Pd", 4.03, 0.15, -0.01], ["Pd", 4.01, -2.05, 2.11]]}, "run_times": ["relaxations with the learned potential PET-MAD, and not DFT, 4 runs (208 atoms): 49 to 52 s each on 4 vCPUs (AMD EPYC).", "PBEsol test for moments, in VASP, 3 runs (208 atoms): 543 to 701 s each on 32 vCPUs (AMD EPYC).", "PBEsol relaxation, in VASP, 4 runs (208 atoms): 243 to 738 s each on 32 vCPUs (AMD EPYC).", "r²SCAN single point with optical matrix elements, in VASP, 6 runs (208 atoms): 614 to 1,549 s each on 32 vCPUs (AMD EPYC).", "PBEsol single point with optical matrix elements, in VASP, 6 runs (208 atoms): 307 to 926 s each on 32 vCPUs (AMD EPYC, Intel Xeon).", "LDA single point with optical matrix elements, in VASP, 6 runs (208 atoms): 200 to 924 s each on 32 vCPUs (AMD EPYC, Intel Xeon)."]}